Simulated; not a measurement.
{"formula": "Ca3Au4Zn2Sn2", "space_group": "P-3m1", "property": "plasma frequency and Fermi velocity", "method": {"name": "r²SCAN", "program": "The DFT code and BoltzTraP2 26.3.1", "known_error": "In our tests on 28 metals, its plasma frequencies missed the measured ones by 13% in the median and were mostly too high, most of all in the magnets Fe and FeSn, at 1.7 and 2.6 times the measured."}, "notes": ["BoltzTraP2 interpolated the bands from 104 irreducible k-points. The sums over the Fermi surface are at 300 K, without spin–orbit coupling. The plasma frequency is Drude's, unscreened. All electrons are taken to have one mean free path λ, which isn't calculated. Correlations that make electrons heavier are left out."], "values": {"plasma_frequency_eV": 5.19, "rms_fermi_velocity_1e5_m_per_s": 7.2, "resistivity_times_mean_free_path_1e-16_ohm_m2": 14.1, "lowest_plasma_frequency_eV": 4.17, "highest_plasma_frequency_eV": 5.63, "resistivity_times_mean_free_path_along_best_axis_1e-16_ohm_m2": 11.4, "resistivity_times_mean_free_path_along_worst_axis_1e-16_ohm_m2": 27.0}, "structure": {"cell": {"a": 4.599, "c": 13.956}, "sites": [["Ca", "1a", 0, 0, 0], ["Ca", "2c", 0, 0, 0.2626], ["Au", "2d", "1/3", "2/3", 0.1281], ["Au", "2d", "1/3", "2/3", 0.6211], ["Zn", "2d", "1/3", "2/3", 0.8631], ["Sn", "2d", "1/3", "2/3", 0.4168]], "relaxed_in": "r²SCAN", "starting_structure": "a calculated one from the Alexandria database"}, "ground_state": {"method": "r²SCAN", "program": "dft", "energy_above_hull_meV_per_atom": 125, "magnetic_order": "none"}, "notes_on_the_results": {"notes": ["The plasma frequency is 5.63 eV in the ab plane and 4.17 along c, with a root mean square of 5.19. On their own k-mesh, these sums have 0.46 states per eV and atom at the Fermi level.", "The resistivity times λ is 11.4 × 10⁻¹⁶ Ω m² in the ab plane and 27.0 along c, with a harmonic mean of 14.1."]}, "run_times": {"this_property": ["r²SCAN single point with band energies, 3 runs (11 atoms, 225 k-points): from 7 s (bands at 50 k-points) to 44 s (bands at 320 k-points) on 16 vCPUs, summing to 69 s.", "BoltzTraP2, band interpolation and Boltzmann transport, 2 runs (11 atoms, 9 bands): 13 s (50 irreducible k-points) and 13 s (104 irreducible k-points) on 4 vCPUs (AMD EPYC).", "Together these used 20 vCPU-minutes."]}}